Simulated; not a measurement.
{"material": "amorphous Zr₀.₈Ga₀.₂O₁.₉ on GaN", "family": "amorphous insulators on GaN and silicon carbide", "design": {"channel": "GaN", "host": "Zr", "guest": "Ga", "share": 0.2, "nitrogen": 0}, "what": "one cell of amorphous Zr₀.₈Ga₀.₂O₁.₉", "formula": "Ga8Zr32O76", "method": "Quenched from the melt with the learned potential PET-MAD, which also gave the vibrations, and relaxed with its cell in r²SCAN (our DFT code). The gap with vibrations is from one snapshot, so its difference from the gap at rest is noisy. A gap is at Γ. It passes over one filled level for every 20 anions, and up to as many empty ones that are spread over fewer than ten atoms. The optical permittivity is from r²SCAN in VASP.", "check_against_measurements": {"summary": "Barriers for holes were compared with 18 photoemission values from three groups, mostly of simple oxides on GaN. A change of insulator within one group's values was 0.63 eV off, against 1.03 eV for predicting no change, but among the metal oxides alone it was hardly better than predicting no change. Barriers for electrons failed the same check (1.6 eV off, no better than no change), and oxynitrides, the interface's own dipole and the other properties are unchecked.", "properties": {"barrier for holes": {"bar": "missed, with an error in a change of 0.63 eV, where 0.5 was allowed and predicting no change gives 1.03", "least_change_taken_as_resolved": "0.65 eV"}}, "failed": {"barrier for electrons": "an error in a change of 1.63 eV, against a bar of 0.50 and 1.60 for predicting no change"}}, "known_limit": "Against 12 measured cases on GaN and SiC, ten of this method's conduction edges were within about 0.8 eV, as often high as low. MgO's was about 3 eV too low, and that of an oxide of Al and Ti 1.5 eV too high. So a change in the barrier for electrons between insulators was no better than predicting none.", "caveats": ["By our own rule, a cell is partly crystallised if its cations' strongest Bragg peak is over half a perfect crystal's. Glassy ones have 0.15 to 0.4 of it, and some lie between.", "The hybrid's gaps of these glasses can miss those of real films by about 2 eV either way. Silica's is 9.9 eV against a measured 8.9 (Afanas'ev and Stesmans, 2000), and MgO's barriers on GaN are 2.3 eV for holes and 0.1 for electrons, against a measured 1.2 and 2.8 (Supardan and colleagues, 2019)."], "quench_ps": 13.8, "partly_crystallised": false, "density_g_cm3": 5.005, "optical_permittivity_zz": 4.108, "gap_ev": {"r2scan": 4.136, "hse06": 5.221, "dielectric_dependent_pbe0": 5.923, "dielectric_dependent_pbe0_with_vibrations": 5.693}, "cations": {"Ga": {"anions_around": 4.5, "median_bond_angstrom": 1.887}, "Zr": {"anions_around": 6.375, "median_bond_angstrom": 2.122}}, "largest_force_left_ev_angstrom": 0.041, "structure_from_learned_potential": {"lattice_angstrom": [[11.547, 0.0, 0.0], [0.0, 11.547, 0.0], [0.0, 0.0, 11.547]], "sites_fractional": [["O", 0.1348, 0.4245, 0.796], ["O", 0.0397, 0.5668, 0.9486], ["O", 0.7135, 0.512, 0.1522], ["O", 0.0132, 0.707, 0.1808], ["O", 0.792, 0.5967, 0.4929], ["O", 0.5972, 0.4778, 0.5902], ["O", 0.1025, 0.1952, 0.7464], ["Zr", 0.2239, 0.6529, 0.4978], ["O", 0.1914, 0.7305, 0.0117], ["O", 0.688, 0.8559, 0.7718], ["O", 0.256, 0.2807, 0.9267], ["O", 0.5437, 0.7213, 0.935], ["O", 0.5051, 0.8939, 0.2931], ["O", 0.9105, 0.2571, 0.2245], ["Zr", 0.0058, 0.3699, 0.31], ["O", 0.7658, 0.0829, 0.839], ["Zr", 0.2792, 0.4671, 0.2554], ["Zr", 0.2741, 0.8093, 0.7223], ["O", 0.1625, 0.7802, 0.3515], ["O", 0.7079, 0.4368, 0.3603], ["O", 0.1305, 0.7917, 0.8219], ["Zr", 0.7397, 0.152, 0.6748], ["Zr", 0.7656, 0.4217, 0.5143], ["Zr", 0.4284, 0.3981, 0.9607], ["Zr", 0.5269, 0.3371, 0.6605], ["O", 0.1593, 0.5449, 0.3623], ["Zr", 0.3774, 0.6775, 0.0135], ["O", 0.5843, 0.7386, 0.5483], ["O", 0.1889, 0.3234, 0.3148], ["Ga", 0.9125, 0.6447, 0.8778], ["Zr", 0.5633, 0.4516, 0.2348], ["Zr", 0.5037, 0.6006, 0.4829], ["O", 0.3892, 0.2671, 0.5771], ["O", 0.3569, 0.556, 0.5596], ["O", 0.6026, 0.2895, 0.2249], ["O", 0.163, 0.3127, 0.5668], ["Ga", 0.4304, 0.0078, 0.3744], ["O", 0.3203, 0.1136, 0.1147], ["O", 0.6987, 0.7335, 0.1375], ["O", 0.3931, 0.3639, 0.1434], ["Zr", 0.6136, 0.111, 0.9406], ["O", 0.9121, 0.7857, 0.9638], ["Ga", 0.9169, 0.6249, 0.5963], ["O", 0.4958, 0.9858, 0.5137], ["O", 0.6689, 0.2694, 0.5644], ["Ga", 0.0233, 0.6601, 0.3393], ["O", 0.9716, 0.9572, 0.3798], ["O", 0.7922, 0.5457, 0.911], ["O", 0.1439, 0.1113, 0.3522], ["Zr", 0.7592, 0.3621, 0.8874], ["Zr", 0.4031, 0.0442, 0.6582], ["Zr", 0.8233, 0.9237, 0.883], ["Ga", 0.9136, 0.0097, 0.5191], ["O", 0.6645, 0.9305, 0.9774], ["O", 0.3401, 0.6932, 0.8398], ["O", 0.93, 0.5231, 0.2995], ["O", 0.3636, 0.1729, 0.7706], ["Zr", 0.2556, 0.3077, 0.7269], ["O", 0.5999, 0.4413, 0.9311], ["O", 0.076, 0.9339, 0.1597], ["Zr", 0.619, 0.8899, 0.608], ["Zr", 0.1553, 0.9408, 0.4379], ["O", 0.9329, 0.3358, 0.4623], ["O", 0.424, 0.4625, 0.3504], ["O", 0.8387, 0.2957, 0.7435], ["O", 0.2758, 0.0645, 0.5266], ["Zr", 0.2629, 0.2221, 0.4448], ["Ga", 0.1129, 0.6183, 0.1002], ["O", 0.2525, 0.8301, 0.5512], ["O", 0.5789, 0.0665, 0.6957], ["O", 0.9054, 0.154, 0.5915], ["O", 0.2495, 0.9853, 0.7552], ["O", 0.7331, 0.2357, 0.0084], ["Zr", 0.079, 0.8728, 0.9701], ["O", 0.9166, 0.4671, 0.6347], ["Ga", 0.0929, 0.0364, 0.7315], ["O", 0.055, 0.9733, 0.5888], ["Zr", 0.7637, 0.6112, 0.3017], ["O", 0.7673, 0.9811, 0.5717], ["O", 0.0344, 0.6706, 0.5011], ["Zr", 0.657, 0.6052, 0.0156], ["O", 0.7585, 0.946, 0.2325], ["O", 0.4915, 0.5516, 0.0807], ["O", 0.5903, 0.6169, 0.325], ["O", 0.2833, 0.6312, 0.1787], ["O", 0.9889, 0.9691, 0.8324], ["Zr", 0.3349, 0.7903, 0.2634], ["O", 0.1202, 0.4559, 0.1341], ["O", 0.2837, 0.5115, 0.9633], ["Zr", 0.3213, 0.1038, 0.9326], ["O", 0.9343, 0.3281, 0.9583], ["Zr", 0.6159, 0.8918, 0.1569], ["O", 0.0827, 0.2082, 0.0798], ["O", 0.4072, 0.1636, 0.3405], ["O", 0.627, 0.2639, 0.7938], ["O", 0.8695, 0.7488, 0.3343], ["O", 0.9078, 0.7001, 0.733], ["Zr", 0.1069, 0.3671, 0.9764], ["Zr", 0.4721, 0.1976, 0.1747], ["Zr", 0.1635, 0.0824, 0.1756], ["Zr", 0.182, 0.6028, 0.8385], ["O", 0.4041, 0.4012, 0.7793], ["Ga", 0.5487, 0.8623, 0.8605], ["O", 0.4638, 0.0011, 0.9045], ["O", 0.4523, 0.8724, 0.7167], ["O", 0.4745, 0.2225, 0.9822], ["O", 0.182, 0.0114, 0.9788], ["O", 0.2884, 0.9555, 0.3089], ["O", 0.1896, 0.6464, 0.6737], ["Zr", 0.9136, 0.8788, 0.2293], ["Zr", 0.897, 0.1883, 0.0694], ["O", 0.8921, 0.0146, 0.042], ["O", 0.377, 0.7023, 0.3992], ["Zr", 0.99, 0.3068, 0.636], ["O", 0.5757, 0.0698, 0.1156], ["O", 0.421, 0.8139, 0.1085]]}, "structure_after_r2scan": {"lattice_angstrom": [[11.272, 0.038, -0.249], [0.038, 11.75, -0.11], [-0.249, -0.11, 11.762]], "sites_fractional": [["O", 0.1266, 0.4194, 0.7895], ["O", 0.0492, 0.5748, 0.9579], ["O", 0.717, 0.5131, 0.1481], ["O", 0.0123, 0.7036, 0.183], ["O", 0.7981, 0.5899, 0.4909], ["O", 0.6023, 0.4872, 0.5815], ["O", 0.0994, 0.1908, 0.7453], ["Zr", 0.2308, 0.6575, 0.4968], ["O", 0.2005, 0.7513, 0.0369], ["O", 0.6914, 0.8553, 0.7777], ["O", 0.2605, 0.2819, 0.9259], ["O", 0.5409, 0.7225, 0.9376], ["O", 0.5108, 0.8941, 0.2949], ["O", 0.9104, 0.2695, 0.2241], ["Zr", 0.0071, 0.3734, 0.3184], ["O", 0.7316, 0.08, 0.8306], ["Zr", 0.2815, 0.4646, 0.2562], ["Zr", 0.2732, 0.8046, 0.7292], ["O", 0.1517, 0.7839, 0.3565], ["O", 0.7019, 0.4441, 0.3522], ["O", 0.1312, 0.7871, 0.8268], ["Zr", 0.7259, 0.1576, 0.6716], ["Zr", 0.7582, 0.4166, 0.5059], ["Zr", 0.4276, 0.3947, 0.9583], ["Zr", 0.5196, 0.359, 0.6508], ["O", 0.1673, 0.5497, 0.3582], ["Zr", 0.3742, 0.6736, 0.0135], ["O", 0.5957, 0.7372, 0.5488], ["O", 0.1929, 0.3277, 0.3221], ["Ga", 0.9162, 0.6479, 0.8859], ["Zr", 0.5653, 0.4521, 0.2239], ["Zr", 0.5143, 0.6052, 0.4705], ["O", 0.38, 0.2746, 0.5779], ["O", 0.3673, 0.5555, 0.5452], ["O", 0.6113, 0.292, 0.2131], ["O", 0.1527, 0.3008, 0.5666], ["Ga", 0.4338, 0.0032, 0.3758], ["O", 0.3206, 0.1238, 0.116], ["O", 0.7068, 0.7291, 0.1402], ["O", 0.3952, 0.3648, 0.1438], ["Zr", 0.6283, 0.1079, 0.9737], ["O", 0.9128, 0.7939, 0.9519], ["Ga", 0.9273, 0.5987, 0.5971], ["O", 0.4734, 0.9569, 0.5167], ["O", 0.6598, 0.2751, 0.5568], ["Ga", 0.0267, 0.6553, 0.3415], ["O", 0.9722, 0.9585, 0.3866], ["O", 0.7887, 0.5568, 0.9042], ["O", 0.1438, 0.112, 0.3422], ["Zr", 0.76, 0.3714, 0.8743], ["Zr", 0.3951, 0.0349, 0.66], ["Zr", 0.8195, 0.9411, 0.8889], ["Ga", 0.9057, 0.0096, 0.52], ["O", 0.6628, 0.9223, 0.9876], ["O", 0.3296, 0.686, 0.8468], ["O", 0.9315, 0.5228, 0.2974], ["O", 0.3561, 0.1667, 0.7686], ["Zr", 0.2522, 0.3001, 0.7247], ["O", 0.5981, 0.4453, 0.9252], ["O", 0.052, 0.9462, 0.1435], ["Zr", 0.6166, 0.8865, 0.613], ["Zr", 0.1546, 0.9426, 0.4427], ["O", 0.9307, 0.3415, 0.462], ["O", 0.4364, 0.4643, 0.3454], ["O", 0.8477, 0.2717, 0.7565], ["O", 0.268, 0.0674, 0.5291], ["Zr", 0.2588, 0.2201, 0.4466], ["Ga", 0.1203, 0.6231, 0.104], ["O", 0.2473, 0.8329, 0.5594], ["O", 0.5672, 0.0708, 0.6733], ["O", 0.8896, 0.1562, 0.5794], ["O", 0.2462, 0.9794, 0.7614], ["O", 0.7313, 0.2575, 0.9951], ["Zr", 0.0892, 0.8718, 0.9696], ["O", 0.8896, 0.4489, 0.6426], ["Ga", 0.0894, 0.0349, 0.7361], ["O", 0.0499, 0.9743, 0.5932], ["Zr", 0.7656, 0.6122, 0.2992], ["O", 0.7613, 0.9776, 0.5746], ["O", 0.0413, 0.6469, 0.5043], ["Zr", 0.6577, 0.605, 0.0144], ["O", 0.7688, 0.9373, 0.2285], ["O", 0.4906, 0.5471, 0.0724], ["O", 0.5885, 0.6256, 0.3129], ["O", 0.2878, 0.6259, 0.1797], ["O", 0.9878, 0.9788, 0.8409], ["Zr", 0.3381, 0.7896, 0.2608], ["O", 0.1267, 0.4569, 0.1346], ["O", 0.2746, 0.5081, 0.9589], ["Zr", 0.3284, 0.1076, 0.9335], ["O", 0.9372, 0.3485, 0.9603], ["Zr", 0.6167, 0.8824, 0.1587], ["O", 0.0843, 0.21, 0.0759], ["O", 0.4138, 0.1576, 0.3483], ["O", 0.6268, 0.2884, 0.7707], ["O", 0.8766, 0.744, 0.3446], ["O", 0.9772, 0.6381, 0.7453], ["Zr", 0.1155, 0.3775, 0.9771], ["Zr", 0.4737, 0.1976, 0.1871], ["Zr", 0.162, 0.083, 0.1698], ["Zr", 0.1662, 0.5938, 0.819], ["O", 0.3977, 0.4005, 0.7785], ["Ga", 0.5528, 0.8625, 0.8669], ["O", 0.4737, 0.0087, 0.9047], ["O", 0.4526, 0.8679, 0.7252], ["O", 0.4822, 0.2208, 0.9887], ["O", 0.1957, 0.0062, 0.985], ["O", 0.2852, 0.9504, 0.3084], ["O", 0.2073, 0.6454, 0.6678], ["Zr", 0.9226, 0.8674, 0.2407], ["Zr", 0.8975, 0.2143, 0.0666], ["O", 0.8404, 0.0565, 0.0271], ["O", 0.3797, 0.7122, 0.4], ["Zr", 0.9807, 0.2961, 0.6381], ["O", 0.5765, 0.0653, 0.1338], ["O", 0.4328, 0.8023, 0.1163]]}, "run_times": ["r²SCAN and HSE06 on the channel's crystal in our DFT code (4 atoms): 11 s on 16 vCPUs (Intel Xeon).", "melt, quench and vibrations of the glass with PET-MAD, 6 runs (116 atoms): 1,118 to 2,377 s each on 4 vCPUs (AMD EPYC, Intel Xeon).", "r²SCAN relaxation of the glass in our DFT code, 6 runs (116 atoms): 289 to 874 s each on 16 vCPUs (AMD EPYC, Intel Xeon).", "levels of the glass in our DFT code, once with HSE06 and twice with dielectric-dependent PBE0, 6 runs (116 atoms): 383 to 644 s each on 16 vCPUs (AMD EPYC, Intel Xeon).", "melt and quench of the insulator on the channel with PET-MAD, 10 runs (293 atoms): 792 to 1,807 s each on 16 vCPUs (AMD EPYC, Intel Xeon).", "r²SCAN relaxation of the stack in our DFT code, 10 runs (383 atoms): 392 to 703 s each on 16 vCPUs (AMD EPYC, Intel Xeon)."]}